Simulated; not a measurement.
{"formula": "CdAs2", "space_group": "I4_122", "property": "vacancy", "of": {"defect": "As vacancy", "charge": 0}, "method": {"name": "r²SCAN+rVV10 supercell, relaxed in a fixed cell", "program": "dft", "known_error": "In 25 pure metals the vacancy's energy was 0.3 eV from the measured one on average and up to 1.1 eV off, and five vacancies other than O's in compounds with a gap were 0.2 to 1.1 eV too low; no alloy or metallic compound was checked, and of magnetic compounds only two oxides, whose O vacancies were 0.3 and 0.9 eV too high."}, "notes": ["It is in a supercell of 72 atoms that repeats every 11.3 Å.", "In the compound the chemical potential of As is at most its element's, and wherever it is lower, the vacancy costs less by as much.", "This functional tends to spread electrons that may really be localised, with a distortion and a deep level, and no starting structure was made to localise one.", "Only the neutral defect was calculated, though in a crystal with a gap a charged one may cost less."], "caution": "Some of these results are doubtful; see the notes after them.", "values": {"formation_energy_with_its_atom_put_in_its_element_eV": 1.66, "the_same_with_no_atom_moved_eV": 2.77, "element_as": "grey As (space group R-3m)", "change_of_net_moment_muB": null}, "structure": {"cell": {"a": 7.981, "c": 4.691}, "sites": [["Cd", "4a", 0, 0, 0], ["As", "8f", 0.4396, 0.25, 0.125]], "relaxed_in": "r²SCAN+rVV10", "starting_structure": "a calculated one from the Materials Project"}, "ground_state": {"method": "r²SCAN+rVV10", "program": "dft", "energy_above_hull_meV_per_atom": 0, "magnetic_order": "none"}, "notes_on_the_results": {"notes": ["Relaxing moves the nearest atoms: 2 As by 0.57 Å inwards on average; 2 Cd by 0.47 Å outwards on average. The only distance that shortens by 0.4 Å or more, to under 3.6 Å, is As–As, from 3.83 to 2.54 Å.", "It has no moment in this cell, where both spins share an odd number of electrons equally, though a lone vacancy would have at least one unpaired. The crystal's gap in r²SCAN+rVV10 is 0.62 eV, and the vacancy leaves 1.0 electrons in the conduction band or near it. Electrons or holes crowd the band of so small a cell, and an estimate of that, 0.35 eV, has been taken off the energy. Even so, the vacancy's energy can lie 0.5 eV from a lone one's.", "A learned potential (PET-OMat) gave DFT its first guess, and found no other low minimum by pushing the atoms around this vacancy. From the undistorted crystal, DFT reached the same energy.", "The remaining notes are on the crystal's structure and ground state.", "At its size, the gap in r²SCAN+rVV10 is typically 20 to 40% too narrow, by our tests, and can be under half the real one."]}, "run_times": {"this_property": ["The learned potential PET-OMat, relaxations of a supercell with a vacancy (71 atoms, 1 defect position): 38 s on 16 vCPUs (AMD EPYC).", "r²SCAN+rVV10 relaxation in a fixed cell, 3 runs (8 k-points): from 84 s (71 atoms, 5 steps) to 3.0 min (71 atoms, 8 steps) on 16 vCPUs (AMD EPYC), summing to 5.8 min.", "r²SCAN+rVV10 single point, 7 runs: from 15 s (6 atoms, 432 k-points) to 2.4 min (71 atoms, 36 k-points) on 16 vCPUs (AMD EPYC), summing to 11 min.", "r²SCAN+rVV10 single point (6 atoms, 96 k-points): 7 s on 4 vCPUs (AMD EPYC).", "Together these used 4.5 vCPU-hours.", "Its runs, timed or not, include those on the perfect crystal, but not any shared ones behind its element's energy."]}}